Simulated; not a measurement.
{"series": "adsorption of a growth species, as the face changes (reaction: P₂(g) → P₂*; crystal: AlAs; cover: none)", "what_changes": "the face", "about": "These values are gathered from the members' own records, and the series may have further members that aren't given here. A pair of members is compared in the methods that have both. The methods disagree on it if two put it in opposite orders, each by more than any stated margin, and it's otherwise too close to tell if one is within that margin. Signs are counted likewise. A percentage is null where the mean size is within the margin. Agreement between methods doesn't show that they're right.", "quantities": [{"quantity": "the adsorption energy, in eV", "methods_and_checks": ["Plane-wave PAW DFT on slabs in VASP 6.6.1, with no zero-point terms. A learned potential proposed the structures, r²SCAN+rVV10 converged them, and any other method is a single point on those. This sort of step hasn't been checked against measurements. Where 17 of our saddles' energies from the gas were set against experiments, mostly for small molecules on silicon and metals, r²SCAN+rVV10 was off by 0.38 eV on average (70% of their mean size), and too low in 16. On the same structures the error was 0.30 eV (55%) in rev-vdW-DF2, 0.28 eV (51%) in RPBE. These checks, and any counts of repeated searches, are from calculations in our DFT code, another code. On our DFT code's structures for 81 cases, VASP's barriers and energies differed from that code's by a mean 0.016 eV in r²SCAN+rVV10 (1.4% of their mean size), by 0.009 eV or less in HSE06-D3(BJ) and RPBE (under 1%), and by 0.031 eV in rev-vdW-DF2 (3%). In the 38 quickest of 64 cases that were repeated whole, r²SCAN+rVV10's values differed by a median 0.013 eV (1%). But three of those searches ended with another path or site, and had values up to fourfold, or 1.5 eV, apart. RPBE has no dispersion term, so can put a state that dispersion binds, as it does a large adsorbed molecule, far too high. The methods' agreement is therefore also counted without it."], "members": [{"member": "(001)-c(4×4)β", "note": "Its own record lists a doubt. It opens a bond of the surface's as it binds.", "r²SCAN+rVV10": -1.46, "HSE06-D3(BJ)": -1.8, "rev-vdW-DF2": -1.3, "RPBE": -0.59}, {"member": "(110)", "r²SCAN+rVV10": -1.2, "HSE06-D3(BJ)": -1.38, "rev-vdW-DF2": -1.16, "RPBE": -0.53}], "agreement": {"margin": 0.03, "all methods but RPBE": {"on_each_member's_sign": {"agree": 2, "disagree": 0}, "on_each_pair's_order": {"agree": 1, "disagree": 0}}, "all methods": {"on_each_member's_sign": {"agree": 2, "disagree": 0}, "on_each_pair's_order": {"agree": 1, "disagree": 0}}, "HSE06-D3(BJ) against r²SCAN+rVV10": {"on_each_member's_sign": {"agree": 2, "disagree": 0}, "on_each_pair's_order": {"agree": 1, "disagree": 0}, "mean_difference": -0.26, "mean_absolute_difference_as_percent_of_the_mean_size": 19.5, "mean_absolute_difference_in_changes_between_members_as_percent_of_their_mean_size": 61.5}, "rev-vdW-DF2 against r²SCAN+rVV10": {"on_each_member's_sign": {"agree": 2, "disagree": 0}, "on_each_pair's_order": {"agree": 1, "disagree": 0}, "mean_difference": 0.1, "mean_absolute_difference_as_percent_of_the_mean_size": 7.5, "mean_absolute_difference_in_changes_between_members_as_percent_of_their_mean_size": 46.2}, "RPBE against r²SCAN+rVV10": {"on_each_member's_sign": {"agree": 2, "disagree": 0}, "on_each_pair's_order": {"agree": 1, "disagree": 0}, "mean_difference": 0.77, "mean_absolute_difference_as_percent_of_the_mean_size": 57.9, "mean_absolute_difference_in_changes_between_members_as_percent_of_their_mean_size": 76.9}}}]}